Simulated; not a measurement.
{"material": "amorphous SiO₂/largely crystalline HfO₂ with an oxide layer of 75% Tb and 25% Ti", "family": "dipole layers between amorphous silica and largely crystalline hafnia", "design": {"dopant": "Ti", "codopant": "Tb", "share": 75}, "added_cations_1e14_per_cm2": {"Tb": 5.44, "Ti": 1.81}, "method": "Learned potentials made this structure. NEP89 quenched the two films, and PET-MAD relaxed them, and then, with every mass set to 25 u, melted the middle of the stack at 5000 K, held it at 3200 K for 4.5 ps, cooled it to 1400 K in 9 ps and then to 100 K, and relaxed it. r²SCAN in our DFT code at 500 eV (PAW, Γ point, dipole correction) then relaxed it for up to 12 steps, towards 0.12 eV/Å. Atoms tagged 0 stayed where the potentials put them, and those tagged 2 moved as one body. The undoped stacks' and crystalline oxides' values were calculated beforehand in our DFT code, with the same PAW files. A threshold shift is the vacuum step of a blank, which is the same stack with a layer of HfO₂, less this stack's. The learned potential is poor for open 4f shells, so it melted Y in place of Tb, and only the DFT relaxation tells the two apart. There Tb is trivalent, with its 4f electrons held in the core, so their levels are left out of the gap.", "check_against_measurements": "This method missed its check: for six elements, differences between mean shifts were 0.32 V off, where 0.25 was allowed and predicting no change gives 0.44. That supports a large change's direction, and not its size. The other quantities are unchecked. No measured shift was compared for Tb. Measured with Ti alone, in other stacks: about +0.25 V for 1 nm of its oxide (Maeng et al., Applied Physics Letters 96, 082905, 2010).", "limits": "There is no silicon channel, gate metal or fixed charge, and the layer was put at the interface by hand. The potentials have no explicit long-range electrostatics. PET-MAD's energies favour large dipoles more than r²SCAN's do, so it probably exaggerates differences between layers. The slab's free faces can set its gap. The melt's height is fixed by an assumed volume for each oxide, which the added thickness mostly repeats.", "note": "This is one small glass. Its step scatters from glass to glass by 0.6 to 1.2 V, depending on the layer, so only the mean of many is a prediction. A state's shares are as our DFT code divides it among the atoms, and another division would give other shares.", "caution": "Some of these results are doubtful; see the notes after them.", "zero_of_the_shifts": "The blank only adds HfO₂ to HfO₂, which should shift nothing, yet its vacuum step lies 0.26 ± 0.05 V from that of the stack with no layer, for an unknown cause. So the zero of these shifts is unsure by about that much, and those from the blank were mostly more negative than the measured ones. This layer's mean shift is negative from the blank and positive from the stack with no layer, so the calculation doesn't show which way it moves a threshold.", "threshold_shift_of_all_cells_V": {"mean": -0.257, "standard_error": 0.068, "cells": 128, "mean_from_the_stack_with_no_layer": 0.008}, "r2SCAN": {"vacuum_step_hafnia_less_silica_eV": -1.369, "slab_gap_eV": 3.784, "highest_filled_state_shares": {"O": 0.94, "Si": 0.05, "Hf": 0.0, "Tb": 0.01, "Ti": 0.0}, "lowest_empty_state_shares": {"O": 0.21, "Si": 0.0, "Hf": 0.04, "Tb": 0.01, "Ti": 0.74}, "threshold_shift_V": 0.224, "largest_force_left_eV_per_angstrom": 0.097, "dopants": {"Tb": {"effective_coordination_number": 5.51, "oxygen_bond_angstrom": 2.301, "share_of_its_oxygens_on_Si": 0.48, "share_of_its_oxygens_on_Hf": 0.59}, "Ti": {"effective_coordination_number": 3.96, "oxygen_bond_angstrom": 1.861, "share_of_its_oxygens_on_Si": 0.0, "share_of_its_oxygens_on_Hf": 0.88}}, "Si_O_Si_bridges": 43, "oxygens_on_one_Si": 10, "O_O_bonds": 0}, "structure_from_the_learned_potentials": {"cell_angstrom": [10.5, 10.5, 29.0], "elements": "O O O O O O O O O Si O O Si Si O Si Si Si O O O O O O O Si O O O O O Si O O O O O O O O O O Si Si Si O Si O O O Si O O O Si Si O O Si Si Si O Si O Si Si O O Si O Si Si O Hf O O Hf Hf Hf O O Hf Hf O O O O Hf O O O O Hf Hf Hf Hf Hf O O O O Hf Hf O O O Hf O Hf O O O Hf Hf O O Hf O O Hf O Hf O O O Hf Hf O O O O O O Hf O O O O O O O O O O O O O Tb O Ti O O Tb Tb O O Ti O O Tb Tb O O O Tb", "tags": "011011101101010001010010001001110010000111001101111111010001000001001111211122121221111211221111112221122222122211212222221212211111221222121111111111111111111111111", "positions_angstrom": [[2.528, 2.356, 7.78], [2.916, 7.995, 11.028], [9.394, 2.956, 11.483], [9.384, 2.866, 5.507], [6.212, 10.257, 11.37], [9.636, 6.965, 12.098], [10.452, 0.884, 15.196], [5.701, 1.542, 8.165], [4.434, 1.551, 10.432], [1.733, 7.733, 9.971], [9.777, 0.232, 5.776], [1.121, 6.335, 10.431], [1.121, 2.605, 8.554], [9.973, 0.501, 13.688], [4.651, 5.591, 5.237], [5.046, 5.304, 8.391], [5.757, 1.38, 6.552], [9.769, 9.688, 9.787], [10.267, 6.33, 7.592], [1.596, 3.15, 14.171], [6.161, 8.542, 7.894], [0.676, 4.146, 8.397], [3.601, 10.233, 12.054], [8.3, 8.687, 6.225], [2.06, 7.514, 8.378], [2.782, 2.344, 6.161], [9.715, 0.688, 10.296], [6.246, 7.569, 5.451], [6.214, 5.723, 7.359], [8.546, 9.016, 10.563], [0.667, 8.956, 10.108], [10.354, 5.78, 11.231], [2.756, 3.814, 5.473], [6.211, 10.37, 6.078], [6.828, 2.454, 10.643], [10.495, 1.789, 7.712], [9.468, 9.701, 8.231], [2.093, 6.323, 6.068], [4.251, 1.66, 5.939], [4.482, 9.453, 9.579], [1.214, 2.254, 10.159], [6.344, 7.808, 10.463], [6.706, 8.83, 6.397], [8.045, 3.649, 6.093], [3.322, 8.553, 12.516], [0.53, 1.132, 12.531], [3.29, 5.213, 6.056], [6.475, 9.213, 15.66], [9.375, 3.783, 14.16], [4.627, 6.687, 9.123], [10.43, 1.84, 11.13], [5.322, 3.999, 9.296], [7.51, 8.372, 12.771], [0.513, 4.783, 12.34], [1.117, 7.121, 7.106], [4.684, 10.483, 10.818], [1.428, 1.684, 5.512], [7.371, 4.934, 5.265], [9.78, 4.975, 8.358], [0.446, 4.3, 13.916], [6.162, 5.963, 5.754], [6.855, 2.518, 6.116], [9.676, 9.382, 6.66], [8.59, 4.231, 7.533], [10.389, 1.69, 6.08], [5.364, 8.115, 9.223], [3.717, 4.89, 7.586], [0.492, 8.458, 6.415], [7.132, 8.92, 11.294], [9.396, 5.281, 9.955], [5.649, 2.416, 9.591], [9.078, 8.0, 13.22], [3.535, 9.059, 23.763], [3.431, 4.012, 18.358], [0.091, 5.404, 20.088], [4.371, 5.794, 15.127], [1.786, 2.658, 23.333], [1.787, 7.907, 23.33], [0.043, 4.157, 18.346], [7.038, 6.618, 23.699], [6.581, 2.572, 19.206], [3.535, 5.243, 22.232], [5.286, 7.906, 23.331], [3.83, 8.942, 16.147], [3.706, 2.465, 19.557], [7.365, 3.775, 16.544], [5.352, 8.066, 18.245], [0.04, 10.493, 22.232], [0.177, 7.976, 19.682], [5.252, 5.018, 18.3], [0.034, 3.809, 23.756], [5.285, 9.373, 21.943], [1.94, 1.105, 19.556], [5.271, 1.097, 19.58], [5.069, 6.625, 19.64], [8.52, 2.039, 15.818], [7.219, 4.278, 18.484], [2.1, 7.766, 17.56], [0.037, 6.619, 23.699], [3.537, 1.369, 23.705], [1.787, 4.122, 21.941], [5.295, 3.964, 15.123], [5.119, 0.242, 15.789], [8.788, 9.377, 21.939], [1.788, 1.396, 21.751], [8.789, 6.648, 21.745], [8.786, 2.656, 23.326], [0.037, 9.06, 23.757], [8.634, 1.238, 19.448], [7.033, 3.807, 23.752], [5.283, 1.394, 21.745], [7.037, 1.367, 23.696], [9.045, 6.931, 19.624], [1.768, 6.831, 19.492], [5.286, 6.645, 21.747], [8.737, 7.285, 14.597], [5.284, 2.657, 23.326], [8.786, 4.126, 21.938], [8.792, 1.397, 21.743], [0.036, 5.242, 22.231], [1.789, 6.644, 21.748], [7.036, 10.491, 22.23], [0.003, 0.553, 19.972], [3.536, 3.81, 23.759], [3.468, 5.389, 20.086], [7.035, 5.242, 22.231], [3.536, 10.492, 22.236], [10.061, 3.291, 16.601], [6.389, 1.777, 15.354], [3.764, 3.282, 16.542], [6.845, 4.903, 14.106], [3.56, 0.005, 20.132], [1.789, 9.371, 21.939], [8.788, 7.909, 23.327], [7.037, 0.141, 20.112], [3.536, 6.618, 23.703], [0.036, 1.368, 23.703], [5.284, 4.124, 21.936], [3.445, 7.915, 19.686], [7.037, 9.058, 23.756], [9.005, 3.213, 19.262], [2.222, 0.13, 17.813], [7.08, 5.775, 20.001], [8.139, 8.284, 18.496], [8.502, 1.231, 13.72], [8.501, 1.005, 17.476], [1.802, 5.259, 18.055], [7.6, 3.003, 12.576], [3.403, 0.956, 14.888], [6.861, 8.224, 17.216], [4.76, 8.049, 12.995], [1.514, 2.7, 18.354], [2.514, 7.028, 15.39], [3.066, 1.925, 13.0], [0.68, 5.565, 14.938], [9.022, 5.572, 17.989], [3.37, 9.053, 17.883], [6.951, 6.628, 16.476], [4.752, 3.135, 13.447], [8.774, 5.393, 15.63], [1.743, 1.864, 16.151], [5.005, 0.306, 17.742], [9.869, 9.41, 13.348], [2.223, 8.264, 13.633], [6.157, 7.126, 14.337]]}, "structure_after_r2SCAN": {"cell_angstrom": [10.5, 10.5, 29.0], "elements": "O O O O O O O O O Si O O Si Si O Si Si Si O O O O O O O Si O O O O O Si O O O O O O O O O O Si Si Si O Si O O O Si O O O Si Si O O Si Si Si O Si O Si Si O O Si O Si Si O Hf O O Hf Hf Hf O O Hf Hf O O O O Hf O O O O Hf Hf Hf Hf Hf O O O O Hf Hf O O O Hf O Hf O O O Hf Hf O O Hf O O Hf O Hf O O O Hf Hf O O O O O O Hf O O O O O O O O O O O O O Tb O Ti O O Tb Tb O O Ti O O Tb Tb O O O Tb", "tags": "011011101101010001010010001001110010000111001101111111010001000001001111211122121221111211221111112221122222122211212222221212211111221222121111111111111111111111111", "positions_angstrom": [[2.528, 2.356, 7.78], [2.93, 7.959, 10.98], [9.43, 2.96, 11.386], [9.384, 2.866, 5.507], [6.213, 10.231, 11.354], [9.599, 6.826, 12.072], [10.526, 0.717, 15.026], [5.701, 1.542, 8.165], [4.454, 1.552, 10.434], [1.718, 7.724, 9.958], [9.777, 0.232, 5.776], [1.094, 6.326, 10.381], [1.121, 2.605, 8.554], [10.057, 0.38, 13.515], [4.651, 5.591, 5.237], [5.046, 5.304, 8.391], [5.757, 1.38, 6.552], [9.769, 9.675, 9.782], [10.267, 6.33, 7.592], [1.692, 3.067, 14.01], [6.161, 8.542, 7.894], [0.676, 4.146, 8.397], [3.589, 10.206, 11.967], [8.3, 8.687, 6.225], [2.06, 7.514, 8.378], [2.782, 2.344, 6.161], [9.7, 0.674, 10.273], [6.246, 7.569, 5.451], [6.214, 5.723, 7.359], [8.539, 8.98, 10.521], [0.667, 8.952, 10.115], [10.362, 5.706, 11.179], [2.756, 3.814, 5.473], [6.211, 10.37, 6.078], [6.875, 2.407, 10.557], [10.495, 1.789, 7.712], [9.468, 9.701, 8.231], [2.093, 6.323, 6.068], [4.251, 1.66, 5.939], [4.484, 9.453, 9.533], [1.255, 2.224, 10.135], [6.326, 7.787, 10.446], [6.706, 8.83, 6.397], [8.045, 3.649, 6.093], [3.313, 8.55, 12.457], [0.601, 1.086, 12.42], [3.29, 5.213, 6.056], [6.602, 9.112, 15.444], [9.46, 3.647, 14.0], [4.61, 6.682, 9.111], [10.45, 1.824, 11.072], [5.316, 4.0, 9.303], [7.536, 8.314, 12.718], [0.612, 4.705, 12.22], [1.117, 7.121, 7.106], [4.699, 10.465, 10.77], [1.428, 1.684, 5.512], [7.371, 4.934, 5.265], [9.78, 4.975, 8.358], [0.518, 4.184, 13.775], [6.162, 5.963, 5.754], [6.855, 2.518, 6.116], [9.676, 9.382, 6.66], [8.59, 4.231, 7.533], [10.389, 1.69, 6.08], [5.354, 8.102, 9.204], [3.717, 4.89, 7.586], [0.492, 8.458, 6.415], [7.136, 8.891, 11.263], [9.365, 5.259, 9.929], [5.66, 2.418, 9.566], [9.109, 7.939, 13.142], [3.67, 8.877, 23.46], [3.552, 3.859, 18.104], [0.234, 5.233, 19.798], [4.443, 5.678, 14.946], [1.921, 2.476, 23.03], [1.922, 7.725, 23.028], [0.178, 4.008, 18.062], [7.173, 6.436, 23.396], [6.725, 2.423, 18.98], [3.67, 5.061, 21.93], [5.421, 7.724, 23.028], [3.991, 8.789, 15.929], [3.84, 2.303, 19.291], [7.457, 3.631, 16.305], [5.518, 8.01, 18.058], [0.175, 10.312, 21.929], [0.318, 7.803, 19.428], [5.384, 4.861, 18.019], [0.169, 3.627, 23.454], [5.42, 9.192, 21.64], [2.08, 0.95, 19.272], [5.414, 0.948, 19.292], [5.214, 6.473, 19.342], [8.625, 1.9, 15.594], [7.357, 4.118, 18.242], [2.208, 7.662, 17.331], [0.172, 6.438, 23.396], [3.672, 1.187, 23.402], [1.922, 3.941, 21.638], [5.414, 3.874, 14.959], [5.241, 0.131, 15.493], [8.923, 9.196, 21.636], [1.923, 1.214, 21.448], [8.924, 6.466, 21.442], [8.921, 2.474, 23.023], [0.172, 8.879, 23.454], [8.767, 1.073, 19.177], [7.168, 3.625, 23.449], [5.418, 1.213, 21.442], [7.172, 1.186, 23.393], [9.182, 6.781, 19.347], [1.903, 6.667, 19.216], [5.421, 6.464, 21.445], [8.831, 7.311, 14.566], [5.419, 2.475, 23.023], [8.92, 3.944, 21.635], [8.927, 1.216, 21.44], [0.171, 5.06, 21.928], [1.924, 6.463, 21.445], [7.171, 10.309, 21.927], [0.139, 0.39, 19.676], [3.671, 3.628, 23.456], [3.603, 5.226, 19.796], [7.17, 5.061, 21.928], [3.671, 10.31, 21.934], [10.179, 3.105, 16.368], [6.496, 1.677, 15.06], [3.908, 3.133, 16.297], [6.957, 4.872, 13.955], [3.701, -0.177, 19.813], [1.924, 9.189, 21.636], [8.922, 7.728, 23.024], [7.164, -0.033, 19.816], [3.671, 6.436, 23.4], [0.172, 1.186, 23.4], [5.419, 3.942, 21.634], [3.58, 7.736, 19.416], [7.172, 8.877, 23.453], [9.154, 3.045, 18.98], [2.35, -0.01, 17.529], [7.214, 5.616, 19.723], [8.311, 8.182, 18.28], [8.59, 1.099, 13.527], [8.573, 0.827, 17.218], [1.944, 5.117, 17.745], [7.607, 2.936, 12.506], [3.517, 0.858, 14.626], [7.02, 8.157, 17.012], [4.75, 8.069, 12.944], [1.655, 2.563, 18.105], [2.561, 6.897, 15.224], [3.174, 1.934, 12.766], [0.713, 5.45, 14.796], [9.142, 5.42, 17.727], [3.515, 8.929, 17.656], [7.015, 6.53, 16.338], [4.915, 3.086, 13.25], [8.843, 5.318, 15.414], [1.85, 1.693, 15.917], [5.131, 0.245, 17.432], [9.958, 9.313, 13.121], [2.2, 8.244, 13.55], [6.168, 7.056, 14.222]]}, "notes_on_the_results": {"known_limit": "Where our DFT code holds a lanthanide's 4f shell in the core, it uses pslibrary's PAW files with an added f projector. That projector was set by agreement with VASP, so a repeat in VASP isn't wholly independent. "}, "run_times": ["melt and quench of 2 cells with the learned potential PET-MAD, 64 runs (165 atoms): 2,053 to 5,616 s each on 4 vCPUs (AMD EPYC, Intel Xeon).", "r²SCAN relaxation in our DFT code, 128 runs (165 atoms): 130 to 933 s each on 16 vCPUs (AMD EPYC, Intel Xeon).", "HSE06 single point in our DFT code, 4 runs (165 atoms): 661 to 766 s each on 16 vCPUs (AMD EPYC)."]}